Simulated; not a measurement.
{"series": "A free film of TiO2, 6 layers of cations thick, with 4 in each, at its crystal's own lattice, doped with 1 × (1 La for Ti and 1 F for O) in the cell", "what_changes": "the phase and its face", "about": "These values are gathered from the members' own records, and the series may have further members that aren't given here. A pair of members is compared in the methods that have both. The methods disagree on it if two put it in opposite orders, each by more than any stated margin, and it's otherwise too close to tell if one is within that margin. Signs are counted likewise. A percentage is null where the mean size is within the margin. Agreement between methods doesn't show that they're right.", "quantities": [{"quantity": "the segregation energy from the middle to the top layer, in eV for each atom of the first-named dopant", "methods_and_checks": ["Single points, in VASP unless another code is named, on r²SCAN+rVV10 structures that the learned potential PET-MAD searched, at 0 K with static nuclei. One-shot HSE06 is HSE06's energy and levels on r²SCAN+rVV10's orbitals, without self-consistency. Each member is in the lowest form that was found to keep its phase and its dopants' depth, and their sites in those needn't be alike. r²SCAN+rVV10's segregation energies, against 4 estimated from annealed surfaces (Y in ZrO2 and Al2O3, Ca in MgO and Mg in Al2O3): 143% off on average (our mark is 50%), and 3 are too large in size; 4 of 4 have the right sign. This missed our marks. Their trends across dopants, and the solution energies, are unchecked. A search with twice the effort, from another seed, found a lower form, by over 0.05 eV a cell, in 3 of 35 of the dopants' depths that keep their phase. The largest gain was 1.05 eV a cell, or 70% of their mean solution energy."], "members": [{"member": "anatase (I4₁/amd), (101)", "r²SCAN+rVV10": -1.793, "r²SCAN": -1.7, "PBEsol": -1.553, "LDA": -1.797, "one-shot HSE06": -1.673}, {"member": "rutile (P4₂/mnm), (110)", "r²SCAN+rVV10": -1.918, "r²SCAN": -1.713, "PBEsol": -1.491, "LDA": -1.834, "one-shot HSE06": -1.513}], "agreement": {"margin": 0.03, "all methods": {"on_each_member's_sign": {"agree": 2, "disagree": 0}, "on_each_pair's_order": {"agree": 0, "disagree": 1}}, "r²SCAN against r²SCAN+rVV10": {"on_each_member's_sign": {"agree": 2, "disagree": 0}, "on_each_pair's_order": {"agree": 0, "disagree": 0, "too_close_to_tell": 1}, "mean_difference": 0.149, "mean_absolute_difference_as_percent_of_the_mean_size": 8.0, "mean_absolute_difference_in_changes_between_members_as_percent_of_their_mean_size": 89.6}, "PBEsol against r²SCAN+rVV10": {"on_each_member's_sign": {"agree": 2, "disagree": 0}, "on_each_pair's_order": {"agree": 0, "disagree": 1}, "mean_difference": 0.333, "mean_absolute_difference_as_percent_of_the_mean_size": 18.0, "mean_absolute_difference_in_changes_between_members_as_percent_of_their_mean_size": 149.6}, "LDA against r²SCAN+rVV10": {"on_each_member's_sign": {"agree": 2, "disagree": 0}, "on_each_pair's_order": {"agree": 1, "disagree": 0}, "mean_difference": 0.04, "mean_absolute_difference_as_percent_of_the_mean_size": 2.4, "mean_absolute_difference_in_changes_between_members_as_percent_of_their_mean_size": 70.4}, "one-shot HSE06 against r²SCAN+rVV10": {"on_each_member's_sign": {"agree": 2, "disagree": 0}, "on_each_pair's_order": {"agree": 0, "disagree": 1}, "mean_difference": 0.262, "mean_absolute_difference_as_percent_of_the_mean_size": 14.1, "mean_absolute_difference_in_changes_between_members_as_percent_of_their_mean_size": 228.0}}}, {"quantity": "the segregation energy from the middle to the second layer, in eV for each atom of the first-named dopant", "methods_and_checks": ["Single points, in VASP unless another code is named, on r²SCAN+rVV10 structures that the learned potential PET-MAD searched, at 0 K with static nuclei. One-shot HSE06 is HSE06's energy and levels on r²SCAN+rVV10's orbitals, without self-consistency. Each member is in the lowest form that was found to keep its phase and its dopants' depth, and their sites in those needn't be alike. r²SCAN+rVV10's segregation energies, against 4 estimated from annealed surfaces (Y in ZrO2 and Al2O3, Ca in MgO and Mg in Al2O3): 143% off on average (our mark is 50%), and 3 are too large in size; 4 of 4 have the right sign. This missed our marks. Their trends across dopants, and the solution energies, are unchecked. A search with twice the effort, from another seed, found a lower form, by over 0.05 eV a cell, in 3 of 35 of the dopants' depths that keep their phase. The largest gain was 1.05 eV a cell, or 70% of their mean solution energy."], "members": [{"member": "anatase (I4₁/amd), (101)", "r²SCAN+rVV10": -0.239, "r²SCAN": -0.224, "PBEsol": -0.186, "LDA": -0.16, "one-shot HSE06": -0.208}, {"member": "rutile (P4₂/mnm), (110)", "r²SCAN+rVV10": -0.727, "r²SCAN": -0.559, "PBEsol": -0.488, "LDA": -0.647, "one-shot HSE06": -0.329}], "agreement": {"margin": 0.03, "all methods": {"on_each_member's_sign": {"agree": 2, "disagree": 0}, "on_each_pair's_order": {"agree": 1, "disagree": 0}}, "r²SCAN against r²SCAN+rVV10": {"on_each_member's_sign": {"agree": 2, "disagree": 0}, "on_each_pair's_order": {"agree": 1, "disagree": 0}, "mean_difference": 0.0915, "mean_absolute_difference_as_percent_of_the_mean_size": 18.9, "mean_absolute_difference_in_changes_between_members_as_percent_of_their_mean_size": 31.4}, "PBEsol against r²SCAN+rVV10": {"on_each_member's_sign": {"agree": 2, "disagree": 0}, "on_each_pair's_order": {"agree": 1, "disagree": 0}, "mean_difference": 0.146, "mean_absolute_difference_as_percent_of_the_mean_size": 30.2, "mean_absolute_difference_in_changes_between_members_as_percent_of_their_mean_size": 38.1}, "LDA against r²SCAN+rVV10": {"on_each_member's_sign": {"agree": 2, "disagree": 0}, "on_each_pair's_order": {"agree": 1, "disagree": 0}, "mean_difference": 0.0795, "mean_absolute_difference_as_percent_of_the_mean_size": 16.5, "mean_absolute_difference_in_changes_between_members_as_percent_of_their_mean_size": 0.2}, "one-shot HSE06 against r²SCAN+rVV10": {"on_each_member's_sign": {"agree": 2, "disagree": 0}, "on_each_pair's_order": {"agree": 1, "disagree": 0}, "mean_difference": 0.214, "mean_absolute_difference_as_percent_of_the_mean_size": 44.4, "mean_absolute_difference_in_changes_between_members_as_percent_of_their_mean_size": 75.2}}}, {"quantity": "the segregation energy from the second to the top layer, in eV for each atom of the first-named dopant", "methods_and_checks": ["Single points, in VASP unless another code is named, on r²SCAN+rVV10 structures that the learned potential PET-MAD searched, at 0 K with static nuclei. One-shot HSE06 is HSE06's energy and levels on r²SCAN+rVV10's orbitals, without self-consistency. Each member is in the lowest form that was found to keep its phase and its dopants' depth, and their sites in those needn't be alike. r²SCAN+rVV10's segregation energies, against 4 estimated from annealed surfaces (Y in ZrO2 and Al2O3, Ca in MgO and Mg in Al2O3): 143% off on average (our mark is 50%), and 3 are too large in size; 4 of 4 have the right sign. This missed our marks. Their trends across dopants, and the solution energies, are unchecked. A search with twice the effort, from another seed, found a lower form, by over 0.05 eV a cell, in 3 of 35 of the dopants' depths that keep their phase. The largest gain was 1.05 eV a cell, or 70% of their mean solution energy."], "members": [{"member": "anatase (I4₁/amd), (101)", "r²SCAN+rVV10": -1.555, "r²SCAN": -1.476, "PBEsol": -1.367, "LDA": -1.636, "one-shot HSE06": -1.465}, {"member": "rutile (P4₂/mnm), (110)", "r²SCAN+rVV10": -1.191, "r²SCAN": -1.154, "PBEsol": -1.003, "LDA": -1.187, "one-shot HSE06": -1.184}], "agreement": {"margin": 0.03, "all methods": {"on_each_member's_sign": {"agree": 2, "disagree": 0}, "on_each_pair's_order": {"agree": 1, "disagree": 0}}, "r²SCAN against r²SCAN+rVV10": {"on_each_member's_sign": {"agree": 2, "disagree": 0}, "on_each_pair's_order": {"agree": 1, "disagree": 0}, "mean_difference": 0.058, "mean_absolute_difference_as_percent_of_the_mean_size": 4.2, "mean_absolute_difference_in_changes_between_members_as_percent_of_their_mean_size": 11.5}, "PBEsol against r²SCAN+rVV10": {"on_each_member's_sign": {"agree": 2, "disagree": 0}, "on_each_pair's_order": {"agree": 1, "disagree": 0}, "mean_difference": 0.188, "mean_absolute_difference_as_percent_of_the_mean_size": 13.7, "mean_absolute_difference_in_changes_between_members_as_percent_of_their_mean_size": 0.0}, "LDA against r²SCAN+rVV10": {"on_each_member's_sign": {"agree": 2, "disagree": 0}, "on_each_pair's_order": {"agree": 1, "disagree": 0}, "mean_difference": -0.0385, "mean_absolute_difference_as_percent_of_the_mean_size": 3.1, "mean_absolute_difference_in_changes_between_members_as_percent_of_their_mean_size": 23.4}, "one-shot HSE06 against r²SCAN+rVV10": {"on_each_member's_sign": {"agree": 2, "disagree": 0}, "on_each_pair's_order": {"agree": 1, "disagree": 0}, "mean_difference": 0.0485, "mean_absolute_difference_as_percent_of_the_mean_size": 3.5, "mean_absolute_difference_in_changes_between_members_as_percent_of_their_mean_size": 22.8}}}, {"quantity": "the solution energy in the middle, against the dopants' and the host's own compounds and free HF and H2O at 0 K, in eV for each atom of the first-named dopant", "methods_and_checks": ["Single points, in VASP unless another code is named, on r²SCAN+rVV10 structures that the learned potential PET-MAD searched, at 0 K with static nuclei. One-shot HSE06 is HSE06's energy and levels on r²SCAN+rVV10's orbitals, without self-consistency. Each member is in the lowest form that was found to keep its phase and its dopants' depth, and their sites in those needn't be alike. r²SCAN+rVV10's segregation energies, against 4 estimated from annealed surfaces (Y in ZrO2 and Al2O3, Ca in MgO and Mg in Al2O3): 143% off on average (our mark is 50%), and 3 are too large in size; 4 of 4 have the right sign. This missed our marks. Their trends across dopants, and the solution energies, are unchecked. A search with twice the effort, from another seed, found a lower form, by over 0.05 eV a cell, in 3 of 35 of the dopants' depths that keep their phase. The largest gain was 1.05 eV a cell, or 70% of their mean solution energy."], "members": [{"member": "anatase (I4₁/amd), (101)", "r²SCAN+rVV10": 0.937, "r²SCAN": 0.888, "PBEsol": 0.864, "LDA": 0.854, "one-shot HSE06": 0.915}, {"member": "rutile (P4₂/mnm), (110)", "r²SCAN+rVV10": 1.308, "r²SCAN": 1.126, "PBEsol": 1.015, "LDA": 1.156, "one-shot HSE06": 1.064}], "agreement": {"margin": 0.03, "all methods": {"on_each_member's_sign": {"agree": 2, "disagree": 0}, "on_each_pair's_order": {"agree": 1, "disagree": 0}}, "r²SCAN against r²SCAN+rVV10": {"on_each_member's_sign": {"agree": 2, "disagree": 0}, "on_each_pair's_order": {"agree": 1, "disagree": 0}, "mean_difference": -0.116, "mean_absolute_difference_as_percent_of_the_mean_size": 10.3, "mean_absolute_difference_in_changes_between_members_as_percent_of_their_mean_size": 35.8}, "PBEsol against r²SCAN+rVV10": {"on_each_member's_sign": {"agree": 2, "disagree": 0}, "on_each_pair's_order": {"agree": 1, "disagree": 0}, "mean_difference": -0.183, "mean_absolute_difference_as_percent_of_the_mean_size": 16.3, "mean_absolute_difference_in_changes_between_members_as_percent_of_their_mean_size": 59.3}, "LDA against r²SCAN+rVV10": {"on_each_member's_sign": {"agree": 2, "disagree": 0}, "on_each_pair's_order": {"agree": 1, "disagree": 0}, "mean_difference": -0.118, "mean_absolute_difference_as_percent_of_the_mean_size": 10.5, "mean_absolute_difference_in_changes_between_members_as_percent_of_their_mean_size": 18.6}, "one-shot HSE06 against r²SCAN+rVV10": {"on_each_member's_sign": {"agree": 2, "disagree": 0}, "on_each_pair's_order": {"agree": 1, "disagree": 0}, "mean_difference": -0.133, "mean_absolute_difference_as_percent_of_the_mean_size": 11.8, "mean_absolute_difference_in_changes_between_members_as_percent_of_their_mean_size": 59.8}}}, {"quantity": "the solution energy in the top layer, against the dopants' and the host's own compounds and free HF and H2O at 0 K, in eV for each atom of the first-named dopant", "methods_and_checks": ["Single points, in VASP unless another code is named, on r²SCAN+rVV10 structures that the learned potential PET-MAD searched, at 0 K with static nuclei. One-shot HSE06 is HSE06's energy and levels on r²SCAN+rVV10's orbitals, without self-consistency. Each member is in the lowest form that was found to keep its phase and its dopants' depth, and their sites in those needn't be alike. r²SCAN+rVV10's segregation energies, against 4 estimated from annealed surfaces (Y in ZrO2 and Al2O3, Ca in MgO and Mg in Al2O3): 143% off on average (our mark is 50%), and 3 are too large in size; 4 of 4 have the right sign. This missed our marks. Their trends across dopants, and the solution energies, are unchecked. A search with twice the effort, from another seed, found a lower form, by over 0.05 eV a cell, in 3 of 35 of the dopants' depths that keep their phase. The largest gain was 1.05 eV a cell, or 70% of their mean solution energy."], "members": [{"member": "anatase (I4₁/amd), (101)", "r²SCAN+rVV10": -0.857, "r²SCAN": -0.812, "PBEsol": -0.689, "LDA": -0.943, "one-shot HSE06": -0.758}, {"member": "rutile (P4₂/mnm), (110)", "r²SCAN+rVV10": -0.61, "r²SCAN": -0.587, "PBEsol": -0.476, "LDA": -0.678, "one-shot HSE06": -0.449}], "agreement": {"margin": 0.03, "all methods": {"on_each_member's_sign": {"agree": 2, "disagree": 0}, "on_each_pair's_order": {"agree": 1, "disagree": 0}}, "r²SCAN against r²SCAN+rVV10": {"on_each_member's_sign": {"agree": 2, "disagree": 0}, "on_each_pair's_order": {"agree": 1, "disagree": 0}, "mean_difference": 0.034, "mean_absolute_difference_as_percent_of_the_mean_size": 4.6, "mean_absolute_difference_in_changes_between_members_as_percent_of_their_mean_size": 8.9}, "PBEsol against r²SCAN+rVV10": {"on_each_member's_sign": {"agree": 2, "disagree": 0}, "on_each_pair's_order": {"agree": 1, "disagree": 0}, "mean_difference": 0.151, "mean_absolute_difference_as_percent_of_the_mean_size": 20.6, "mean_absolute_difference_in_changes_between_members_as_percent_of_their_mean_size": 13.8}, "LDA against r²SCAN+rVV10": {"on_each_member's_sign": {"agree": 2, "disagree": 0}, "on_each_pair's_order": {"agree": 1, "disagree": 0}, "mean_difference": -0.077, "mean_absolute_difference_as_percent_of_the_mean_size": 10.5, "mean_absolute_difference_in_changes_between_members_as_percent_of_their_mean_size": 7.3}, "one-shot HSE06 against r²SCAN+rVV10": {"on_each_member's_sign": {"agree": 2, "disagree": 0}, "on_each_pair's_order": {"agree": 1, "disagree": 0}, "mean_difference": 0.13, "mean_absolute_difference_as_percent_of_the_mean_size": 17.7, "mean_absolute_difference_in_changes_between_members_as_percent_of_their_mean_size": 25.1}}}, {"quantity": "the change in the top's vacuum level over the bottom's, with the dopants in the top layer, in eV", "methods_and_checks": ["Single points, in VASP unless another code is named, on r²SCAN+rVV10 structures that the learned potential PET-MAD searched, at 0 K with static nuclei. One-shot HSE06 is HSE06's energy and levels on r²SCAN+rVV10's orbitals, without self-consistency. Each member is in the lowest form that was found to keep its phase and its dopants' depth, and their sites in those needn't be alike. It hasn't been checked against measurements. A search with twice the effort, from another seed, found a lower form, by over 0.05 eV a cell, in 3 of 35 of the dopants' depths that keep their phase. The largest gain was 1.05 eV a cell, or 70% of their mean solution energy. A doped film often has several nearly tied forms, and which is lowest can change the vacuum's step by 1 eV, or as much as its whole size."], "members": [{"member": "anatase (I4₁/amd), (101)", "r²SCAN+rVV10": -2.03, "r²SCAN": -2.03, "PBEsol": -1.93, "LDA": -1.93}, {"member": "rutile (P4₂/mnm), (110)", "r²SCAN+rVV10": -2.63, "r²SCAN": -2.64, "PBEsol": -2.54, "LDA": -2.56}], "agreement": {"margin": 0.05, "all methods": {"on_each_member's_sign": {"agree": 2, "disagree": 0}, "on_each_pair's_order": {"agree": 1, "disagree": 0}}, "r²SCAN against r²SCAN+rVV10": {"on_each_member's_sign": {"agree": 2, "disagree": 0}, "on_each_pair's_order": {"agree": 1, "disagree": 0}, "mean_difference": -0.005, "mean_absolute_difference_as_percent_of_the_mean_size": 0.2, "mean_absolute_difference_in_changes_between_members_as_percent_of_their_mean_size": 1.7}, "PBEsol against r²SCAN+rVV10": {"on_each_member's_sign": {"agree": 2, "disagree": 0}, "on_each_pair's_order": {"agree": 1, "disagree": 0}, "mean_difference": 0.095, "mean_absolute_difference_as_percent_of_the_mean_size": 4.1, "mean_absolute_difference_in_changes_between_members_as_percent_of_their_mean_size": 1.7}, "LDA against r²SCAN+rVV10": {"on_each_member's_sign": {"agree": 2, "disagree": 0}, "on_each_pair's_order": {"agree": 1, "disagree": 0}, "mean_difference": 0.085, "mean_absolute_difference_as_percent_of_the_mean_size": 3.6, "mean_absolute_difference_in_changes_between_members_as_percent_of_their_mean_size": 5.0}}}]}